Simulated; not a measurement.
{"formula": "TiCuAu", "space_group": "I4mm", "property": "plasma frequency and Fermi velocity", "method": {"name": "r²SCAN", "program": "The DFT code and BoltzTraP2 26.3.1", "known_error": "In our tests on 28 metals, its plasma frequencies missed the measured ones by 13% in the median and were mostly too high, most of all in the magnets Fe and FeSn, at 1.7 and 2.6 times the measured."}, "notes": ["BoltzTraP2 interpolated the bands from 216 irreducible k-points. The sums over the Fermi surface are at 300 K, without spin–orbit coupling. The plasma frequency is Drude's, unscreened. All electrons are taken to have one mean free path λ, which isn't calculated. Correlations that make electrons heavier are left out.", "These are the figures of the magnetic order that is given, and can change much with that order.", "The remaining notes are on the crystal's structure and ground state.", "r²SCAN can give a metal moments that are too large, or that the real one lacks, and can choose the wrong order."], "structure": {"cell": {"a": 3.29, "c": 8.341}, "sites": [["Ti", "2a", 0, 0, 0], ["Cu", "2a", 0, 0, 0.3389], ["Au", "2a", 0, 0, 0.6751]], "relaxed_in": "r²SCAN", "starting_structure": "a calculated one from the Alexandria database"}, "values": {"plasma_frequency_eV": 2.58, "rms_fermi_velocity_1e5_m_per_s": 3.29, "resistivity_times_mean_free_path_1e-16_ohm_m2": 25.0, "lowest_plasma_frequency_eV": 1.68, "highest_plasma_frequency_eV": 2.93, "resistivity_times_mean_free_path_along_best_axis_1e-16_ohm_m2": 19.1, "resistivity_times_mean_free_path_along_worst_axis_1e-16_ohm_m2": 65.9}, "ground_state": {"method": "r²SCAN", "program": "dft", "energy_above_hull_meV_per_atom": 0, "magnetic_order": "antiferromagnetic"}, "notes_on_the_results": {"notes": ["The plasma frequency is 2.93 eV in the ab plane and 1.68 along c, with a root mean square of 2.58. On their own k-mesh, these sums have 0.36 states per eV and atom at the Fermi level.", "The resistivity times λ is 19.1 × 10⁻¹⁶ Ω m² in the ab plane and 65.9 along c, with a harmonic mean of 25.0."]}, "run_times": {"this_property": ["r²SCAN single point with band energies, 3 runs (6 atoms, 2,304 k-points, spin-polarised): from 18 s (bands at 92 k-points) to 23 s (bands at 320 k-points) on 16 vCPUs (AMD EPYC), summing to 64 s.", "BoltzTraP2, band interpolation and Boltzmann transport, 2 runs (6 atoms, 8 bands): 7 s (92 irreducible k-points) and 8 s (216 irreducible k-points) on 4 vCPUs (AMD EPYC).", "Together these used 18 vCPU-minutes."]}}